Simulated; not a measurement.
{"formula": "TaV(PO4)3", "space_group": "R3c", "property": "band gap and magnetic moments under pressure", "method": {"name": "r²SCAN+U (U = 1 eV on V), from cells of slightly less and more volume with the shape and atoms relaxed, at 0 K", "program": "dft", "known_error": "In our tests of r²SCAN on nine mostly stiff crystals without moments, the gap's dE/d ln V was on average 1.0 eV from the measured one and its dE/dP 7 meV per GPa, though a soft crystal's error per GPa can be many times that, and those tests say nothing of a magnet's slopes."}, "notes": ["The slopes leave out spin–orbit coupling, which can change them.", "The remaining notes are on the crystal's structure and ground state.", "r²SCAN+U can choose the wrong magnetic order, or give one to a crystal that really has none.", "A U can give moments to a compound with one d electron that really has none, as it does the metal SrVO₃, and VO₂, whose ions really pair."], "caution": "Some of these results are doubtful; see the notes after them.", "values": {"gap_slope_with_pressure_meV_per_GPa": 19.3, "gap_slope_with_log_volume_eV": -1.29, "least_direct_gap_slope_with_log_volume_eV": -1.29, "log_moment_slope_with_log_volume": 0.18, "hydrostatic_bulk_modulus_GPa": 67.0}, "structure": {"cell": {"a": 8.6, "c": 21.62}, "sites": [["Ta", "6a", 0, 0, -0.0014], ["V", "6a", 0, 0, 0.2181], ["P", "18b", 0.0561, 0.3777, 0.2775], ["O", "18b", 0.0201, 0.1931, 0.5531], ["O", "18b", 0.0357, 0.1933, 0.27], ["O", "18b", 0.1565, 0.4661, 0.6166], ["O", "18b", 0.1657, 0.467, 0.335]], "relaxed_in": "r²SCAN+U (U = 1 eV on V)", "starting_structure": "a guess, made by putting other elements into another crystal's structure, and relaxing or resizing it with learned potentials"}, "ground_state": {"method": "r²SCAN+U", "program": "dft", "energy_above_hull_meV_per_atom": 0, "band_gap_eV": 1.0, "band_gap_with_spin_orbit_eV": 0.98, "magnetic_order": "ferromagnetic", "kind_of_order_is_decided_in_this_method": false}, "notes_on_the_results": {"notes": ["With 2% less and more volume (steps of 0.02 in ln V), and the shape and atoms relaxed, in the same magnetic order, the pressure changes by +1.16 and −1.52 GPa, which is a bulk modulus of 67.0 GPa. Each 1% of volume changes a by −0.03% and c by 1.06%.", "The r²SCAN+U gap changes by +27 meV when squeezed and by −25 meV when stretched, so dE/d ln V is −1.29 eV and dE/dP is 19.3 meV per GPa.", "The gap stays direct, so the least direct gap has nearly the same slope.", "The integral of the spin density's size, which is 0.07 μB per atom, changes by −0.25% when squeezed and by +0.47% when stretched, so d ln m/d ln V is 0.18. The net moment doesn't change.", "Its elastic constants didn't settle whether the structure is mechanically stable, and these results are for it with its symmetry kept.", "The remaining notes are on the crystal's structure and ground state.", "The magnetic order is undecided, since the lowest states are too close to rank with confidence.", "The gap depends on the order: in r²SCAN+U and on the same k-points, another state, with opposed spins and no net moment, has a gap that is 0.15 eV wider."]}, "run_times": {"this_property": ["r²SCAN+U relaxation in a fixed cell, 5 runs (34 atoms, 108 k-points, spin-polarised): from 65 s (4 steps) to 1.9 min (7 steps) on 16 vCPUs (AMD EPYC), summing to 7.6 min.", "r²SCAN+U single point with band energies, 3 runs (34 atoms, 108 k-points, bands at 24 k-points, spin-polarised): 42 to 49 s each on 16 vCPUs (AMD EPYC), summing to 2.2 min.", "Together these used 2.6 vCPU-hours."]}}